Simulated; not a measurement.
{"formula": "Cr2Ni6Pt", "space_group": "C2/m", "property": "relaxed structure and formation energy", "method": {"name": "r²SCAN", "program": "dft", "known_error": "On magnetic metals in our tests, it missed measured formation enthalpies by 0.08 eV per atom and volumes by 2% on average. Its competing phases and elements may have used any of our builds. Put on one zero, their energies agreed within 0.13 meV per atom in nine of ten, but about one magnetic run in fifty ended in another state."}, "notes": ["A learned potential took the relaxation's first steps, and DFT finished it. No distortion of lower symmetry was looked for, except any that an order of spins or orbitals brings, so the crystal may be unstable against one.", "The values with spin–orbit coupling rest on a further run, with no atom moved and the spins started along c. All the others leave it out.", "The hull is built from a list of measured and predicted phases of these elements, in the same method. Most of those were relaxed by a learned potential and then loosely by DFT, which in a few left the potential's cell as it was.", "In our tests the cohesive energies of 22 transition metals missed by 0.4 eV per atom on average, and a compound carries its elements' errors in proportion.", "The states at the Fermi level are averaged over about 0.1 eV.", "A label such as Ni1 counts that element's sites, in the structure's order.", "The formation energy is relative to antiferromagnetic bcc Cr, ferromagnetic fcc Ni and fcc Pt.", "Our list of phases has no other structure of this formula, so none was compared.", "r²SCAN puts the magnetic metals Cr, Fe and Co too low in energy beside many of their compounds, so one that has been made can seem unstable, most of all where that element is among its competing phases. In our tests, the formation energies of CoSb, Co₂P, Zr₂Co, HfCo₂, FeGe, FeSi and Cr₃Si lay about 0.1 to 0.2 eV per atom above measured ones, but those of Pt's alloys with Cr or Fe (CrPt₃, FePt, FePt₃ and Fe₃Pt) lay about as far below.", "r²SCAN can give a metal moments that are too large, or that the real one lacks, and can choose the wrong order."], "structure": {"cell": {"a": 8.051, "b": 3.582, "c": 7.6, "beta": 108.75}, "sites": [["Cr", "4i", 0.324, 0, 0.7667], ["Ni", "4i", 0.0026, 0, 0.3409], ["Ni", "4i", 0.3369, 0, 0.4498], ["Ni", "4i", 0.3346, 0, 0.1196], ["Pt", "2a", 0, 0, 0]], "relaxed_in": "r²SCAN", "before_relaxation": {"source": "a calculated one from the Alexandria database", "space_group": "C2/m", "cell": {"a": 8.091, "b": 3.567, "c": 7.641, "beta": 108.88}, "sites": [["Cr", "4i", 0.3239, 0, 0.7647], ["Ni", "4i", 0.0016, 0, 0.3374], ["Ni", "4i", 0.3328, 0, 0.4478], ["Ni", "4i", 0.3337, 0, 0.1193], ["Pt", "2a", 0, 0, 0]]}}, "values": {"formation_energy_eV_per_atom": -0.027, "energy_above_hull_meV_per_atom": 79, "cohesive_energy_eV_per_atom": 4.54, "band_gap_eV": 0.0, "states_at_fermi_level_per_eV_per_atom": 1.13, "unenhanced_sommerfeld_coefficient_mJ_per_K2_per_mol_of_atoms": 2.65, "density_g_per_cm3": 10.42, "volume_Å3_per_atom": 11.53, "magnetic_order": "antiferromagnetic", "kind_of_order_is_decided_in_this_method": true, "net_moment_μB_per_formula_unit": 0.0, "formation_energy_with_spin_orbit_eV_per_atom": -0.028, "band_gap_with_spin_orbit_eV": 0.0, "states_at_fermi_level_with_spin_orbit_per_eV_per_atom": 1.13, "dimensions_of_bonding": 3, "is_polar": false, "nearest_neighbours_Å": {"Ni–Ni": 2.43, "Cr–Ni": 2.44, "Ni–Pt": 2.55}, "neighbours": {"Cr": "10 Ni at 2.44 to 2.66 Å and 2 Pt at 2.60 Å [cuboctahedron]", "Ni1": "8 Ni at 2.43 to 2.55 Å, 3 Cr (1 at 2.49 and 2 at 2.56 Å) and 1 Pt at 2.58 Å [cuboctahedron]", "Ni2": "3 Cr (1 at 2.44 and 2 at 2.49 Å) and 9 Ni at 2.47 to 2.55 Å [cuboctahedron]", "Ni3": "5 Ni (1 at 2.50, 2 at 2.53 and 2 at 2.60 Å), 4 Cr (2 at 2.51, 1 at 2.60 and 1 at 2.66 Å) and 3 Pt (1 at 2.55 and 2 at 2.57 Å) [cuboctahedron]", "Pt": "8 Ni (2 at 2.55, 4 at 2.57 and 2 at 2.58 Å) and 4 Cr at 2.60 Å [cuboctahedron]"}, "shortest_distances_of_other_pairs_Å": {"Cr–Cr": 3.58, "Pt–Pt": 3.58}, "lowest_mixture_of_other_formulas": [{"formula": "Ni", "share_of_atoms": 0.667}, {"formula": "CrPt", "space_group": "P4/mmm", "share_of_atoms": 0.222, "formation_energy_eV_per_atom": -0.477, "structure_is_from": "the Materials Project"}, {"formula": "Cr", "share_of_atoms": 0.111}], "energy_above_that_mixture_meV_per_atom": 79}, "run_times": {"relaxation_and_ground_state": ["The learned potential PET-OMat, first guess at the structure, which DFT may not use (9 atoms): 10 s on 4 vCPUs (AMD EPYC).", "r²SCAN single point (9 atoms, 98 k-points, spin-polarised): 3.7 min on 4 vCPUs (AMD EPYC).", "r²SCAN single point (9 atoms, 320 k-points, spin-polarised, light settings): 83 s on 16 vCPUs (AMD EPYC).", "r²SCAN relaxation, 2 runs (spin-polarised): 22 s (9 atoms, 384 k-points, 6 steps) and 28 s (18 atoms, 180 k-points, 5 steps) on 16 vCPUs (AMD EPYC).", "r²SCAN single point, 3 runs (9 atoms, 320 k-points, light settings): from 16 s to 39 s (spin-polarised) on 4 vCPUs (AMD EPYC), summing to 79 s.", "r²SCAN single point, 14 runs (spin-polarised): from 8 s (9 atoms, 400 k-points, light settings) to 38 s (18 atoms, 200 k-points, light settings) on 16 vCPUs (AMD EPYC), summing to 5.4 min.", "r²SCAN single point, with its SCF unconverged (9 atoms, 320 k-points, spin-polarised, light settings): 5.3 min on 4 vCPUs (AMD EPYC).", "r²SCAN single point with band energies, 2 runs (18 atoms, 432 k-points, spin-polarised): 81 s (bands at 160 k-points) and 88 s (bands at 161 k-points) on 16 vCPUs (AMD EPYC).", "r²SCAN single point with density of states (18 atoms, 96 k-points, 768-point k-mesh for the density of states, spin-polarised): 45 s on 16 vCPUs (AMD EPYC).", "r²SCAN+SOC single point with density of states (18 atoms, 96 k-points, 768-point k-mesh for the density of states): 2.4 min on 16 vCPUs (AMD EPYC).", "Together these used 4.3 vCPU-hours."]}}